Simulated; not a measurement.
{"material": "LaZn on AlN(10-10)", "family": "contacts to nitride semiconductors", "design": {"semiconductor": "AlN", "face": "(10-10)", "contact": "LaZn"}, "name": "LaZn on AlN(10-10)", "semiconductor": "AlN", "semiconductor_face": "(10-10)", "contact": "LaZn", "contact_structure": "relaxed from COD 9008827", "contact_space_group": "Pm-3m", "spin": "none, so any magnetic order is left out", "terminating_element": null, "segregated_element": null, "method": "Periodic cells of alternating semiconductor and contact, each with two interfaces and its own orientation of the contact, which takes the strain. The learned potential PET-MAD chose each cell's endings and arrangement. Our DFT code then relaxed all but the semiconductor's middle in r²SCAN (PAW, 480 eV). A barrier joins r²SCAN's Fermi level to the bulk's HSE06 band edges through the electrostatic potential in that middle, with spin–orbit coupling in the valence edge. It and the interface energy are means of the cell's two interfaces. The interface energy is against the bulk semiconductor and the strained contact, whose strain energy is the learned potential's, at the chemical potentials given, which are in the middle of any range that is left free, and against the pure element for any added atoms. That with no reservoir has each cell at the potentials that favour it least, of those that the two crystals allow. A relaxation has settled once its forces are under 0.12 eV/Å and the next step promises under 0.03 eV, or once they are under 0.35 eV/Å and two steps have gained under 0.03 eV.", "check_against_measurements": {"summary": "This method failed its comparison with measurements on such contacts. Against published electron barriers of 13 contacts on GaN and AlN, it was 1.16 eV off (root mean square), though studies of n-type and p-type layers differ by more than that among themselves. Within one study, the difference between two contacts was 1.00 eV off, which is worse than the 0.42 eV of predicting none. AlGaN₂, BN, most compounds and interface energies are unchecked. That comparison came before the search was made to favour stoichiometric faces, and a rerun of most of its cases was still worse than predicting none. The calculated gaps of GaN and AlN are 3.15 and 5.61 eV, against a measured 3.43 (Liu et al., MRS Proceedings) and 6.02 (Physical Review B 82, 075208, 2010). So these values are this method's, and aren't known to be a real contact's.", "properties": {}}, "notes": ["with one cell, the barrier is that of the arrangement found, and another search could give a different one", "every interface is clean and at 0 K; the search lets the outer 3 to 4 Å of each crystal mix, which for a reactive metal can take up most or all of the contact, as that may be only 11 Å thick", "the search is short and can miss the lowest arrangement, and the barriers have no image lowering or band bending", "the k-mesh is shifted to leave out the zone's centre, so states at a band's very edge aren't sampled; a negative barrier means that the Fermi level lies in the band, and its size is rough", "VASP supplied the band edges' small steps from the k-mesh to the true extrema, and the spin–orbit shift", "in choosing the cells, any more or less N than a stoichiometric face has was priced at whichever end of the semiconductor's range of chemical potentials favours it least"], "electron_barrier_eV": 2.71, "hole_barrier_eV": 2.9, "hse06_band_gap_eV": 5.61, "interface_energy_J_per_m2": 1.34, "interface_energy_with_no_reservoir_J_per_m2": 1.58, "values_are": "means over the cells", "cells_without_a_result": 0, "barrier_standard_error_eV": 0.27, "barrier_standard_error_is": "from the 0.27 eV by which such a contact's cells usually scatter", "chemical_potentials_against_the_elements_eV": {"Al": -1.63, "N": -1.63, "La": -0.34, "Zn": -0.34}, "cells": [{"contact_face": "(111)", "contact_strains_percent": [1.4, -6.3], "area_angstrom2": 46.3, "formula": "Al54La10N54Zn14", "electron_barrier_eV": 2.71, "hole_barrier_eV": 2.9, "interface_energy_J_per_m2": 1.34, "k_mesh": [6, 4, 1], "largest_force_eV_per_angstrom": 0.117, "relaxation_settled": true, "thickest_mixed_layer_angstrom": 0.0, "contact_atoms": 24, "contact_atoms_over_3.6_angstrom_from_the_semiconductors": 16, "structure_from_the_learned_potential": {"lattice_angstrom": [[0.0, 4.974, 0.0], [-9.318, 0.0, 0.0], [4.287, -2.416, 37.887]], "species": ["Zn", "Zn", "Zn", "Zn", "Zn", "La", "La", "Al", "N", "Al", "N", "Al", "N", "N", "N", "Al", "Al", "N", "Al", "Al", "N", "N", "Al", "Al", "N", "N", "N", "N", "Al", "Al", "Al", "Al", "N", "Al", "N", "Al", "N", "Al", "N", "Al", "N", "Al", "N", "Al", "N", "Al", "N", "Al", "N", "Al", "N", "Al", "N", "Al", "N", "Al", "N", "Al", "N", "Al", "N", "Al", "N", "Al", "N", "Al", "N", "Al", "N", "Al", "N", "Al", "N", "Al", "N", "Al", "N", "Al", "N", "Al", "N", "Al", "N", "Al", "N", "Al", "N", "Al", "N", "Al", "N", "Al", "Al", "Al", "N", "N", "N", "N", "Al", "Al", "N", "Al", "N", "Al", "N", "N", "Al", "N", "Al", "N", "N", "Al", "Al", "Al", "N", "La", "La", "Zn", "Zn", "Zn", "Zn", "Zn", "La", "La", "Zn", "Zn", "La", "La", "Zn", "Zn", "La", "La"], "cartesian_positions_angstrom": [[-4.428, 5.058, -15.974], [-8.409, 2.612, -15.334], [-0.687, 5.06, -15.173], [-3.049, 0.198, -14.002], [-7.968, 0.324, -13.577], [-5.466, 2.647, -13.491], [-1.23, 2.601, -13.109], [-3.111, 4.947, -11.309], [-6.187, 3.064, -11.259], [-6.266, 4.957, -11.243], [-3.07, 3.054, -11.247], [-9.289, 4.958, -11.154], [-0.05, 3.083, -11.116], [-4.672, 0.594, -10.396], [-1.566, 0.612, -10.345], [-7.757, 2.493, -10.344], [-4.624, 2.495, -10.333], [-7.755, 0.605, -10.283], [-1.596, 2.502, -10.192], [-4.662, 4.979, -8.55], [-4.654, 3.079, -8.546], [-7.757, 3.081, -8.537], [-1.561, 4.986, -8.504], [-7.758, 4.975, -8.492], [-1.565, 3.096, -8.458], [-3.12, 0.601, -7.641], [-0.003, 0.601, -7.628], [-6.199, 0.596, -7.634], [-6.208, 2.496, -7.63], [-9.302, 2.499, -7.608], [-3.126, 2.498, -7.596], [-6.208, 0.012, -5.825], [-6.21, 3.086, -5.841], [-3.109, 0.015, -5.824], [-3.111, 3.091, -5.824], [-0.0, 0.012, -5.819], [0.004, 3.088, -5.828], [-7.765, 2.501, -4.931], [-7.765, 0.602, -4.931], [-4.659, 2.501, -4.931], [-4.659, 0.602, -4.931], [-1.553, 2.501, -4.931], [-1.553, 0.602, -4.931], [-4.659, 0.014, -3.138], [-4.659, 3.089, -3.138], [-1.553, 0.014, -3.138], [-1.553, 3.089, -3.138], [-7.765, 0.014, -3.138], [-7.765, 3.089, -3.138], [-6.212, 2.501, -2.242], [-6.212, 0.602, -2.242], [-3.106, 2.501, -2.242], [-3.106, 0.602, -2.242], [0.0, 2.501, -2.242], [0.0, 0.602, -2.242], [-3.106, 0.014, -0.448], [-3.106, 3.089, -0.448], [0.0, 0.014, -0.448], [0.0, 3.089, -0.448], [-6.212, 0.014, -0.448], [-6.212, 3.089, -0.448], [-4.659, 2.501, 0.448], [-4.659, 0.602, 0.448], [-1.553, 2.501, 0.448], [-1.553, 0.602, 0.448], [-7.765, 2.501, 0.448], [-7.765, 0.602, 0.448], [-1.553, 0.014, 2.242], [-1.553, 3.089, 2.242], [-7.765, 0.014, 2.242], [-7.765, 3.089, 2.242], [-4.659, 0.014, 2.242], [-4.659, 3.089, 2.242], [-3.106, 2.501, 3.138], [-3.106, 0.602, 3.138], [0.0, 2.501, 3.138], [0.0, 0.602, 3.138], [-6.212, 2.501, 3.138], [-6.212, 0.602, 3.138], [0.0, 0.014, 4.931], [0.0, 3.089, 4.931], [-6.212, 0.014, 4.931], [-6.212, 3.089, 4.931], [-3.106, 0.014, 4.931], [-3.106, 3.089, 4.931], [-1.55, 2.501, 5.821], [-1.546, 0.604, 5.826], [-7.766, 2.5, 5.827], [-7.766, 0.599, 5.846], [-4.66, 2.501, 5.817], [-4.665, 0.604, 5.822], [-4.68, 4.987, 7.597], [-1.528, 4.989, 7.603], [-7.768, 4.985, 7.64], [-4.662, 3.09, 7.626], [-7.77, 3.084, 7.637], [-1.543, 3.091, 7.634], [-3.106, 0.615, 8.436], [-3.104, 2.502, 8.496], [-6.211, 2.492, 8.505], [-6.213, 0.595, 8.55], [-9.318, 2.492, 8.531], [-9.315, 0.592, 8.565], [-3.098, 4.99, 10.163], [-6.219, 3.086, 10.318], [-3.106, 3.105, 10.325], [-6.189, 4.981, 10.353], [-9.305, 3.084, 10.363], [-0.025, 4.984, 10.379], [-4.598, 0.584, 11.159], [-1.622, 0.586, 11.17], [-4.67, 2.468, 11.206], [-7.748, 2.448, 11.166], [-1.554, 2.464, 11.247], [-7.757, 0.589, 11.294], [-3.153, 0.132, 13.076], [-7.675, 0.202, 13.684], [-5.371, 2.76, 13.794], [-1.092, 2.712, 13.908], [-3.258, 2.612, 15.361], [-4.923, 0.186, 15.535], [-8.77, 2.656, 15.736], [-1.529, 0.168, 16.463], [-5.937, 2.678, 16.843], [-2.844, 2.668, 17.981], [-7.763, 0.194, 17.071], [0.199, 2.695, 18.875], [-4.459, 0.185, 19.03], [-1.196, 0.199, 20.633], [-6.095, 2.676, 20.075], [-7.478, 0.181, 21.474], [-3.018, 2.689, 21.237]]}, "structure_relaxed_in_r2scan": {"lattice_angstrom": [[0.0, 4.974, 0.0], [-9.318, 0.0, 0.0], [4.226, -2.471, 37.883]], "species": ["Zn", "Zn", "Zn", "Zn", "Zn", "La", "La", "Al", "N", "Al", "N", "Al", "N", "N", "N", "Al", "Al", "N", "Al", "Al", "N", "N", "Al", "Al", "N", "N", "N", "N", "Al", "Al", "Al", "Al", "N", "Al", "N", "Al", "N", "Al", "N", "Al", "N", "Al", "N", "Al", "N", "Al", "N", "Al", "N", "Al", "N", "Al", "N", "Al", "N", "Al", "N", "Al", "N", "Al", "N", "Al", "N", "Al", "N", "Al", "N", "Al", "N", "Al", "N", "Al", "N", "Al", "N", "Al", "N", "Al", "N", "Al", "N", "Al", "N", "Al", "N", "Al", "N", "Al", "N", "Al", "N", "Al", "Al", "Al", "N", "N", "N", "N", "Al", "Al", "N", "Al", "N", "Al", "N", "N", "Al", "N", "Al", "N", "N", "Al", "Al", "Al", "N", "La", "La", "Zn", "Zn", "Zn", "Zn", "Zn", "La", "La", "Zn", "Zn", "La", "La", "Zn", "Zn", "La", "La"], "cartesian_positions_angstrom": [[-4.308, 5.062, -16.039], [-8.516, 2.653, -15.514], [-0.632, 5.041, -15.073], [-3.109, 0.153, -13.957], [-7.934, 0.333, -13.564], [-5.585, 2.682, -13.574], [-1.278, 2.58, -13.092], [-3.114, 4.956, -11.283], [-6.185, 3.078, -11.274], [-6.264, 4.964, -11.244], [-3.055, 3.083, -11.19], [-9.295, 4.964, -11.18], [-0.053, 3.095, -11.118], [-4.678, 0.598, -10.38], [-1.562, 0.626, -10.339], [-7.759, 2.501, -10.37], [-4.624, 2.503, -10.356], [-7.759, 0.604, -10.289], [-1.584, 2.515, -10.185], [-4.664, 4.982, -8.557], [-4.658, 3.083, -8.542], [-7.756, 3.082, -8.536], [-1.557, 4.994, -8.516], [-7.76, 4.976, -8.507], [-1.558, 3.104, -8.44], [-3.118, 0.606, -7.638], [-0.0, 0.604, -7.624], [-6.203, 0.598, -7.631], [-6.209, 2.498, -7.638], [-9.297, 2.503, -7.611], [-3.128, 2.504, -7.604], [-6.209, 0.013, -5.834], [-6.211, 3.087, -5.836], [-3.109, 0.016, -5.833], [-3.111, 3.092, -5.82], [-0.0, 0.015, -5.827], [0.005, 3.091, -5.821], [-7.765, 2.501, -4.931], [-7.765, 0.602, -4.931], [-4.659, 2.501, -4.931], [-4.659, 0.602, -4.931], [-1.553, 2.501, -4.931], [-1.553, 0.602, -4.931], [-4.659, 0.014, -3.138], [-4.659, 3.089, -3.138], [-1.553, 0.014, -3.138], [-1.553, 3.089, -3.138], [-7.765, 0.014, -3.138], [-7.765, 3.089, -3.138], [-6.212, 2.501, -2.242], [-6.212, 0.602, -2.242], [-3.106, 2.501, -2.242], [-3.106, 0.602, -2.242], [0.0, 2.501, -2.242], [0.0, 0.602, -2.242], [-3.106, 0.014, -0.448], [-3.106, 3.089, -0.448], [0.0, 0.014, -0.448], [0.0, 3.089, -0.448], [-6.212, 0.014, -0.448], [-6.212, 3.089, -0.448], [-4.659, 2.501, 0.448], [-4.659, 0.602, 0.448], [-1.553, 2.501, 0.448], [-1.553, 0.602, 0.448], [-7.765, 2.501, 0.448], [-7.765, 0.602, 0.448], [-1.553, 0.014, 2.242], [-1.553, 3.089, 2.242], [-7.765, 0.014, 2.242], [-7.765, 3.089, 2.242], [-4.659, 0.014, 2.242], [-4.659, 3.089, 2.242], [-3.106, 2.501, 3.138], [-3.106, 0.602, 3.138], [0.0, 2.501, 3.138], [0.0, 0.602, 3.138], [-6.212, 2.501, 3.138], [-6.212, 0.602, 3.138], [0.0, 0.014, 4.931], [0.0, 3.089, 4.931], [-6.212, 0.014, 4.931], [-6.212, 3.089, 4.931], [-3.106, 0.014, 4.931], [-3.106, 3.089, 4.931], [-1.551, 2.503, 5.834], [-1.547, 0.605, 5.821], [-7.767, 2.5, 5.834], [-7.765, 0.599, 5.838], [-4.658, 2.501, 5.826], [-4.664, 0.605, 5.817], [-4.677, 4.991, 7.604], [-1.533, 4.993, 7.61], [-7.767, 4.986, 7.642], [-4.657, 3.093, 7.621], [-7.772, 3.085, 7.631], [-1.545, 3.094, 7.638], [-3.107, 0.619, 8.438], [-3.106, 2.508, 8.525], [-6.21, 2.494, 8.506], [-6.212, 0.599, 8.533], [-9.316, 2.495, 8.546], [-9.316, 0.597, 8.545], [-3.099, 5.003, 10.184], [-6.211, 3.092, 10.294], [-3.112, 3.114, 10.347], [-6.188, 4.989, 10.358], [-9.305, 3.087, 10.367], [-0.037, 4.992, 10.371], [-4.602, 0.607, 11.149], [-1.618, 0.604, 11.163], [-4.692, 2.477, 11.23], [-7.727, 2.465, 11.177], [-1.547, 2.473, 11.273], [-7.768, 0.597, 11.248], [-3.194, 0.116, 13.108], [-7.88, 0.194, 13.608], [-5.587, 2.751, 13.822], [-1.23, 2.681, 13.942], [-3.443, 2.566, 15.343], [-5.134, 0.212, 15.526], [-8.71, 2.635, 15.572], [-1.635, 0.155, 16.416], [-5.983, 2.688, 17.07], [-2.805, 2.628, 18.007], [-7.757, 0.198, 16.874], [0.276, 2.695, 18.774], [-4.491, 0.149, 18.838], [-1.206, 0.205, 20.486], [-6.013, 2.62, 20.207], [-7.472, 0.144, 21.479], [-2.998, 2.676, 21.122]]}}], "notes_on_the_results": {"notes": ["the search could add or remove atoms at the chemical potentials given, as if from a reservoir, and the interface energy includes what that gained; had the two crystals been their only source, with pure elements left over, the same cells would give 1.58 J/m², or less if those elements reacted in turn"]}, "run_times": ["structure search with the learned potential PET-MAD (132 atoms): 483 s on 16 vCPUs (AMD EPYC).", "r²SCAN relaxation in our DFT code (132 atoms): 222 s on 16 vCPUs (Intel Xeon).", "r²SCAN single point in our DFT code (132 atoms): 345 s on 16 vCPUs (AMD EPYC)."]}